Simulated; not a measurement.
{"formula": "MgGa6", "space_group": "P4/nbm", "property": "optical response and colour of a metal", "method": {"name": "r²SCAN", "program": "dft", "known_error": "In our tests on 21 metals, its reflectance near 633 nm missed the measured one by 4 percentage points in the median, but by 19 to 28 in copper, TiN and AuAl₂, and in an earlier test by 38 in VN."}, "notes": ["The spectrum is that of independent particles, without local fields or spin–orbit coupling. The free electrons' damping isn't calculated, but taken as 0.1 eV. The transitions between bands are smeared by 0.1 eV, and their lifetimes, which would smooth peaks and dips, are left out.", "A reflectance is a flat surface's at normal incidence, and the colour is that of its mirror reflection in daylight. They and ε are means over polarisations. The film is free-standing and has that mean ε, and the sunlight is AM1.5G. The sphere is far smaller than the wavelength, and a value for a range is a mean over photon energy.", "The lowest plasmon is taken as the first energy at which ε₁ rises through zero with an ε₂ under 2, or under 5 if that zero is sharp. The strongest peak of energy loss can lie far higher. Over 8 eV ε₁ often grazes zero, so the plasmon can be many eV wide, and another zero could have counted. Its energy hasn't been tested against measurement."], "values": {"unscreened_plasma_energy_of_free_electrons_eV": 5.68, "least_unscreened_plasma_energy_over_polarisations_eV": 4.74, "polarisation_of_plasmon_and_onset": "across c", "lowest_plasmon_eV": 13.65, "interband_onset_eV": null, "reflectance_percent": {"450 nm": 79, "550 nm": 79, "633 nm": 76, "650 nm": 76}, "permittivity_at_633_nm": {"ε1": -27, "ε2": 48}, "interband_ε2": {"0.5 eV": 108, "0.75 eV": 90, "1 eV": 71, "1.25 eV": 62, "1.5 eV": 60, "2 eV": 45, "3 eV": 16, "5 eV": 3.0}, "plasmonic_quality_−ε1/ε2_at_633_nm": 0.56, "colour_CIELAB": {"L*": 91, "a*": -1, "b*": -1, "C*": 2}, "sunlight_absorbed_by_an_opaque_piece_percent": 24, "daylight_through_a_10_nm_film_percent": 7, "width_of_hyperbolic_range_eV": 0.0, "absorption_of_a_small_sphere_in_water_um2_per_um3": {"400 to 700 nm": 5.4, "700 to 1350 nm": 2.1}, "mean_interband_ε2_from_800_to_2500_nm": 75}, "structure": {"origin_choice": 2, "cell": {"a": 6.012, "c": 7.245}, "sites": [["Mg", "2c", 0.75, 0.25, 0], ["Ga", "4g", 0.25, 0.25, 0.1694], ["Ga", "8m", 0.0832, 0.9168, 0.3526]], "relaxed_in": "r²SCAN", "starting_structure": "a calculated one, made by putting other elements into a structure from the Materials Project or the Crystallography Open Database and relaxing it with the learned potential PET-OMat"}, "ground_state": {"method": "r²SCAN", "program": "dft", "energy_above_hull_meV_per_atom": 61, "magnetic_order": "none"}, "notes_on_the_results": {"notes": ["The free electrons' plasma energy is 5.68 eV (6.1 across c and 4.7 along c). The plasmon is given for light polarised across c, where the crystal conducts best. With the transitions between bands, the lowest plasmon lies at 13.65 eV, where that polarisation's ε₁ rises through zero and ε₂, with the free electrons' part, is 0.09.", "For light polarised across c, the ε₂ of the transitions between bands is already over 1 at 0.3 eV, the lowest energy that is looked at, so no onset is given. A clear window, in which it stays under 1 just above the plasmon, is looked for only where the plasmon lies under 5 eV.", "At 633 nm, by axis, ε is −38 + 48i across c and −3.3 + 48i along c. Depending on the polarisation, it reflects 80% across c and 68% along c, a contrast of 13 points by the unrounded values.", "The absorption of a small sphere of it in water has no strong, clear peak between 0.5 and 5 eV, but rises to 48 μm² per μm³ by 5 eV. The sphere's plasmon needs ε₁ near −3.5 and a small ε₂.", "From 0.80 eV to 1.64 eV, ε₁ is negative for one polarisation and positive for another. But to count as hyperbolic it has to be larger in size than ε₂ in both, and no such range is 0.05 eV wide. Within that stretch it comes nearest at 1.32 eV, where ε is −25 + 68i across c and 15 + 52i along c."]}, "run_times": {"this_property": ["r²SCAN single point with independent-particle optics (14 atoms, 216 k-points, 168 bands, k·p interpolation between the k-points): 2.3 min on 4 vCPUs (AMD EPYC)."]}}